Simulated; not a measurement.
{"formula": "MgFeAlO4", "space_group": "P4_122", "property": "lattice thermal conductivity", "of": {"temperature_K": 600}, "method": {"name": "the phonons' Boltzmann equation with three-phonon, four-phonon and isotope scattering but none by spins, and wave-like tunnelling between branches, on forces from r²SCAN+U", "program": "The DFT code, phono3py 4.13 and FourPhonon 1.3, with our own scripts for the force constants", "known_error": "In our test of r²SCAN near 300 K on 44 crystals that are bonded in three dimensions, it lay typically 13% above single crystals' measured values and 50% above polycrystals', and one in ten was off by a factor of 2. None of those was a metal or a magnet, or held hydrogen."}, "notes": ["The crystal is taken as perfectly ordered, and any mixing of its elements on one kind of site, as in a solid solution, would usually lower the conductivity, and greatly if their masses differ widely.", "The conductivity is a mean over directions, for the perfect lattice as it is at 0 K, whether or not that survives to this temperature.", "The force constants were fitted to the forces in 26 randomly displaced supercells, with Born charges found by perturbation theory with PBEsol+U, on the crystal as relaxed in that, with a U of 3.5 eV on Fe.", "The forces are those of the antiferromagnetic state that was calculated, at 0 K. Heat that the spins carry is left out, and so is their scattering of phonons. That scattering would lower the lattice's part, above all where the spins are disordered. In our test at 300 K, MnF₂, MnO and MnTe, and NiO and Fe₂O₃ with a U, came out at 0.7 to 1.4 times their measured conductivities, but Cr₂O₃ at 3.4 times.", "The strongest bonds set the cubic forces' share, which says little of a loosely held atom.", "The carriers' medians are weighted by the heat that each mode carries, and that of the free path needn't be the product of the other two. These medians follow whichever modes still carry the heat, so more scattering can raise them.", "Branches are counted from the lowest at each wavevector.", "The phonons' mesh has 245 wavevectors, and a listed mode's share of the heat is that of all its equivalent wavevectors together. The modes nearest Γ also stand for the longer waves that the mesh misses, so their shares, and those of the lowest frequencies, depend on the mesh.", "Tunnelling between branches is in the conductivity, and is left out of the shares of the heat and of the medians.", "An element's sites are numbered in the order in which the structure lists them.", "The heat capacity and the diffusivity too are the vibrations' alone.", "Wavevectors q are in the reciprocal axes of the conventional cell.", "The remaining notes are on the crystal's structure and ground state.", "In our tests on oxides, the gap in r²SCAN with a U missed measured ones by 0.5 eV on average, and was about as often too wide as too narrow.", "r²SCAN+U can choose the wrong magnetic order, or give one to a crystal that really has none."], "values": {"conductivity_W_per_m_K": 9.2, "conductivity_by_axis_W_per_m_K": {"a": 8.9, "b": 8.9, "c": 10}, "isotopically_pure_conductivity_W_per_m_K": 9.3, "conductivity_in_100_nm_grains_W_per_m_K": 5.8, "conductivity_by_axis_within_one_100_nm_grain_W_per_m_K": {"a": 5.6, "b": 5.6, "c": 6.2}, "frequency_below_which_heat_is_carried_in_100_nm_grains_cm-1": {"50%": 100, "90%": 257}, "percent_of_heat_by_the_lowest_three_branches_in_100_nm_grains": 77, "lattice_thermal_diffusivity_mm2_per_s": 2.5, "isochoric_heat_capacity_MJ_per_m3_K": 3.72, "heat_carriers": {"median_free_path_nm": 62, "median_speed_km_per_s": 5.1, "median_lifetime_ps": 8.9, "percent_of_heat_capacity_that_carries_half_the_heat": 0.33}, "frequency_below_which_heat_is_carried_cm-1": {"50%": 84, "90%": 156}, "percent_of_heat_by_frequency_cm-1": {"0 to 50": 20, "50 to 100": 44, "100 to 150": 25, "150 to 200": 3, "200 to 250": 2, "250 to 300": 1, "300 to 350": 1, "over 350": 4}, "percent_of_heat_by_branch": {"1": 25, "2": 36, "3": 25, "4": 3, "5": 2, "6": 0, "7 to 84": 9}, "modes_that_carry_the_most_heat": [{"branch": 2, "at": "q = (1/7, 0, 0)", "equivalent_wavevectors": 4, "frequency_cm-1": 45, "speed_km_per_s": 5.5, "lifetime_ps": 49, "percent_of_heat": 7.9}, {"branch": 3, "at": "q = (1/7, 0, 0)", "equivalent_wavevectors": 4, "frequency_cm-1": 73, "speed_km_per_s": 8.7, "lifetime_ps": 17, "percent_of_heat": 6.9}, {"branch": 3, "at": "q = (1/7, 0, 1/5)", "equivalent_wavevectors": 8, "frequency_cm-1": 104, "speed_km_per_s": 8.7, "lifetime_ps": 8.6, "percent_of_heat": 5.9}, {"branch": 2, "at": "q = (0, 0, 1/5)", "equivalent_wavevectors": 2, "frequency_cm-1": 45, "speed_km_per_s": 5.4, "lifetime_ps": 52, "percent_of_heat": 4.1}, {"branch": 2, "at": "q = (1/7, 0, 1/5)", "equivalent_wavevectors": 8, "frequency_cm-1": 54, "speed_km_per_s": 4.8, "lifetime_ps": 19, "percent_of_heat": 4.0}, {"branch": 1, "at": "q = (0, 0, 1/5)", "equivalent_wavevectors": 2, "frequency_cm-1": 45, "speed_km_per_s": 5.4, "lifetime_ps": 49, "percent_of_heat": 3.8}, {"branch": 2, "at": "q = (1/7, 1/7, 1/5)", "equivalent_wavevectors": 8, "frequency_cm-1": 77, "speed_km_per_s": 5.3, "lifetime_ps": 16, "percent_of_heat": 3.6}, {"branch": 1, "at": "q = (1/7, 1/7, 0)", "equivalent_wavevectors": 4, "frequency_cm-1": 62, "speed_km_per_s": 5.2, "lifetime_ps": 24, "percent_of_heat": 3.0}], "heat_capacity_weighted_anharmonic_linewidth_percent_of_frequency": 2.7, "cubic_forces_at_classical_thermal_displacements_percent_of_harmonic": 19, "four_phonon_percent_of_heat_carrying_phonons_scattering": 5, "tunnelling_percent_of_conductivity": 12}, "structure": {"cell": {"a": 5.864, "c": 8.246}, "sites": [["Mg", "4c", 0.2512, 0.2512, 0.375], ["Fe", "4a", 0, 0.2577, 0], ["Al", "4b", 0.5, 0.2581, 0], ["O", "8d", 0.0314, 0.2625, 0.7539], ["O", "8d", 0.2622, 0.4819, 0.9819]], "relaxed_in": "r²SCAN+U (U = 2.5 eV on Fe)", "starting_structure": "a calculated one from the Open Quantum Materials Database"}, "ground_state": {"method": "r²SCAN+U", "program": "dft", "energy_above_hull_meV_per_atom": 26, "magnetic_order": "antiferromagnetic"}, "notes_on_the_results": {"notes": ["The conductivity would be 4% higher without four-phonon scattering, and unchanged in the relaxation-time approximation.", "Our own correction for the longest sound waves, which phono3py's mesh samples poorly, gives 18% of the conductivity.", "The grains' walls are taken to scatter every phonon. The conductivity in grains includes 1.1 W/(m K) of tunnelling, which was calculated again with the walls' scattering added to the modes' widths. The values by axis within one grain include tunnelling.", "Tunnelling isn't calculated again for the mean values without four-phonon scattering and with one isotope of each element, but is held at 1.1 W/(m K).", "By the fitted force constants, the lowest optical mode at Γ is 149 cm⁻¹, with 62% of its kinetic energy on Fe, 22% on O (12% on O1) and 12% on Al; and the lowest mode of the waves that double the cell, at Z, is 104 cm⁻¹, moving the atoms mostly perpendicular to c, with 41% of its kinetic energy on Fe, 33% on O (17% on O1 and 16% on O2), 14% on Al and 12% on Mg. A mode can be low because its atoms are heavy, so these shares needn't show which atom is held most loosely.", "A separate calculation of its harmonic spectrum, by frozen waves, found no imaginary mode at its own wavevectors."]}, "run_times": {"this_property": ["Drawing of randomly displaced supercells: 4 s on 4 vCPUs (AMD EPYC).", "r²SCAN+U single point, 30 runs (spin-polarised): from 25 s (168 atoms, 2 k-points) to 2.5 min (280 atoms, 4 k-points) on 16 vCPUs (AMD EPYC), summing to 26 min.", "PBEsol+U single point (56 atoms, 3×3×3 k-mesh, spin-polarised): 34 s on 4 vCPUs (AMD EPYC).", "PBEsol+U single point (56 atoms, 5×5×5 k-mesh, spin-polarised): 27 s on 16 vCPUs (AMD EPYC).", "PBEsol+U relaxation (56 atoms, 3×3×3 k-mesh, spin-polarised, 5 steps): 22 s on 16 vCPUs (AMD EPYC).", "PBEsol+U single point with band energies, 3 runs (56 atoms, 5×5×5 k-mesh, spin-polarised): from 72 s (bands at 47 k-points) to 84 s (bands at 52 k-points) on 16 vCPUs (AMD EPYC), summing to 3.8 min.", "PBEsol+U DFPT permittivity and Born charges with their ground state (56 atoms, 36 k-points, further k-points of its own for the field's response, spin-polarised): 89 s on 16 vCPUs (AMD EPYC).", "phono3py and FourPhonon, phonon Boltzmann transport with three-phonon scattering and randomly sampled four-phonon processes, after a fit of force constants to given forces (28 atoms, 245 three-phonon q-points): 6.4 min on 16 vCPUs (AMD EPYC).", "Together these used 10 vCPU-hours."]}}